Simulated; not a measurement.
{"formula": "Sc5As2Te2", "space_group": "Cmce", "property": "magnetic moments under pressure", "method": {"name": "r²SCAN, from cells of slightly less and more volume with the shape and atoms relaxed, at 0 K", "program": "dft", "known_error": "In our tests of r²SCAN on three strongly magnetic metals, the net moment's fall with pressure was within 12% of the measured one in two of them, but three times too small in YFe₂, and in 29 crystals whose d ln m/d ln V was 1 or more, another meta-GGA found no magnetic order in half, and typically differed by a factor of two in the rest."}, "notes": ["The values leave out spin–orbit coupling.", "The remaining notes are on the crystal's structure and ground state.", "r²SCAN can give a metal moments that are too large, or that the real one lacks, and can choose the wrong order."], "structure": {"cell": {"a": 14.219, "b": 7.445, "c": 7.446}, "sites": [["Sc", "4a", 0, 0, 0], ["Sc", "16g", 0.1218, 0.151, 0.3455], ["As", "8f", 0, 0.1498, 0.6468], ["Te", "8d", 0.2033, 0, 0]], "relaxed_in": "r²SCAN", "starting_structure": "a calculated one from the Alexandria database"}, "values": {"log_moment_slope_with_log_volume": 4.22, "hydrostatic_bulk_modulus_GPa": 70.5}, "ground_state": {"method": "r²SCAN", "program": "dft", "energy_above_hull_meV_per_atom": 109, "magnetic_order": "antiferromagnetic"}, "notes_on_the_results": {"notes": ["With 2% less and more volume (steps of 0.02 in ln V), and the shape and atoms relaxed, in the same magnetic order, the pressure changes by +1.48 and −1.33 GPa, which is a bulk modulus of 70.5 GPa. Each 1% of volume changes a by 0.32%, b by 0.34% and c by 0.33%.", "The integral of the spin density's size, which is 0.25 μB per atom, changes by −7.69% when squeezed and by +9.21% when stretched, so d ln m/d ln V is 4.22."]}, "run_times": {"this_property": ["r²SCAN relaxation in a fixed cell, 6 runs (36 atoms, 144 k-points, spin-polarised): from 78 s to 7.0 min (both of those: 4 steps) on 16 vCPUs, summing to 21 min."]}}